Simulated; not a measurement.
{"formula": "Sc2CuAl3", "space_group": "R-3m", "property": "shifts of the vibrations at Γ with pressure", "method": {"name": "harmonic modes at Γ, from force constants by perturbation theory in r²SCAN, in cells with 2% less and more volume, with the shape and atoms relaxed", "program": "The DFT code, with our own scripts for the modes and their slopes", "known_error": "In our only test on a metal, Sb, the slope was nearly twice the measured one, while in 14 insulators without moments, half of 62 measured slopes, all under 10 cm⁻¹ per GPa, were met within 0.4."}, "notes": ["A Grüneisen parameter is −d ln ν/d ln V, and a slope is that times the frequency over the bulk modulus, both at zero pressure and 0 K.", "In our tests, two codes' Grüneisen parameters differed by up to 0.15 for lines above 170 cm⁻¹, and mostly by up to 0.4 for those from 90 to 150, and none under 90 was compared. For a line near 90 cm⁻¹ that pressure softens fast, they were −5.9 and −4.4.", "In our tests on 20 non-magnetic metals in r²SCAN, 1.5 times the k-points along each axis changed the highest line's Grüneisen parameter by 3% or less in 18, and by 10 and 14% in the other two.", "The k-points can move a metal's low modes far: in our tests a denser mesh raised one by half in one metal, and made a large imaginary one real in another."], "caution": "Some of these results are doubtful; see the notes after them.", "structure": {"cell": {"a": 5.329, "c": 12.47}, "sites": [["Sc", "6c", 0, 0, 0.3754], ["Cu", "3a", 0, 0, 0], ["Al", "9d", 0.5, 0, 0.5]], "relaxed_in": "r²SCAN", "starting_structure": "a calculated one, made by putting other elements into a structure from the Materials Project or the Crystallography Open Database and relaxing it with the learned potential PET-OMat"}, "values": {"highest_mode_slope_cm-1_per_GPa": 7.1, "highest_mode_gruneisen_parameter": 1.58, "least_gruneisen_parameter_of_modes_from_50_cm-1": 1.24, "modes": [{"frequency_cm-1": 132, "symmetry": "Eu", "allowed_in": "infrared", "gruneisen_parameter": 1.6, "slope_cm-1_per_GPa": 2.2, "kinetic_energy_and_motion": "Cu 65%, Sc 21%"}, {"frequency_cm-1": 193, "symmetry": "A2u", "allowed_in": "infrared", "gruneisen_parameter": 1.73, "slope_cm-1_per_GPa": 3.3, "kinetic_energy_and_motion": "Cu 60%, Sc 40%"}, {"frequency_cm-1": 200, "symmetry": "Eg", "allowed_in": "Raman", "gruneisen_parameter": 1.57, "slope_cm-1_per_GPa": 3.1, "kinetic_energy_and_motion": "Sc 100%"}, {"frequency_cm-1": 208, "symmetry": "A1u", "allowed_in": "neither Raman nor infrared", "gruneisen_parameter": 1.24, "slope_cm-1_per_GPa": 2.6, "kinetic_energy_and_motion": "Al 100%"}, {"frequency_cm-1": 222, "symmetry": "A1g", "allowed_in": "Raman", "gruneisen_parameter": 1.34, "slope_cm-1_per_GPa": 3.0, "kinetic_energy_and_motion": "Sc 100%"}, {"frequency_cm-1": 229, "symmetry": "Eu", "allowed_in": "infrared", "gruneisen_parameter": 1.68, "slope_cm-1_per_GPa": 3.8, "kinetic_energy_and_motion": "Al 72%, Sc 23%"}, {"frequency_cm-1": 245, "symmetry": "Eu", "allowed_in": "infrared", "gruneisen_parameter": 1.54, "slope_cm-1_per_GPa": 3.8, "kinetic_energy_and_motion": "Al 81%, Sc 17%"}, {"frequency_cm-1": 284, "symmetry": "A2u", "allowed_in": "infrared", "gruneisen_parameter": 1.86, "slope_cm-1_per_GPa": 5.3, "kinetic_energy_and_motion": "Al 66%, Sc 22%"}, {"frequency_cm-1": 341, "symmetry": "Eu", "allowed_in": "infrared", "gruneisen_parameter": 1.61, "slope_cm-1_per_GPa": 5.5, "kinetic_energy_and_motion": "Al 99%"}, {"frequency_cm-1": 450, "symmetry": "A2u", "allowed_in": "infrared", "gruneisen_parameter": 1.58, "slope_cm-1_per_GPa": 7.1, "kinetic_energy_and_motion": "Al 99%"}], "bulk_modulus_GPa": 100, "percent_change_of_axes_for_1_percent_of_volume": {"a": 0.34, "c": 0.33}}, "ground_state": {"method": "r²SCAN", "program": "dft", "energy_above_hull_meV_per_atom": 0, "magnetic_order": "none", "kind_of_order_is_decided_in_this_method": false}, "notes_on_the_results": {"notes": ["If it's really a metal, free electrons largely hide the infrared lines.", "A separate calculation of its harmonic spectrum, by frozen waves, found no imaginary mode at its own wavevectors.", "The remaining notes are on the crystal's structure and ground state.", "The magnetic order is undecided, since the lowest states are too close to rank with confidence."]}, "run_times": {"this_property": ["r²SCAN relaxation in a fixed cell, 5 runs (6 atoms, 1,024 k-points): from 4 s to 5 s (both of those: 1 step) on 16 vCPUs (AMD EPYC), summing to 24 s.", "r²SCAN DFPT Γ-point phonons with their ground state, 3 runs (6 atoms, 1,024 k-points): 2.6 to 5.3 min each on 16 vCPUs, summing to 12 min.", "Together these used 3.4 vCPU-hours."]}}